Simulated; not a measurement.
{"formula": "Ba3Mn2RuO9", "space_group": "R3m", "property": "magnetic ground state among collinear orders", "method": {"name": "r²SCAN+U (U = 1.7 eV on Mn)", "program": "dft", "known_error": "On oxides and halides with a U in our tests, it told rightly whether a magnet has a net moment or is an antiferromagnet in 158 of 184, missed measured ordered moments by 0.3 μB on average, and gave an order to 10 of 11 that really have none. Its competing phases and elements may have used any of our builds. Put on one zero, their energies agreed within 0.13 meV per atom in nine of ten, but about one magnetic run in fifty ended in another state."}, "notes": ["The moments are spins alone, and a site's is that within a sphere whose radius is about 0.4 of its atom's shortest bond. That holds only a third to three quarters of a 4d or 5d ion's spin.", "A label such as Mn1 counts that element's sites, in the structure's order."], "caution": "Some of these results are doubtful; see the notes after them.", "values": {"magnetic_order": "antiferromagnetic", "kind_of_order_is_decided_in_this_method": false, "net_moment_μB_per_formula_unit": 0.0, "site_moments_μB": {"Mn1": [2.57, -2.57], "Mn2": [2.52, -2.52], "Ru": [1.06, -1.06], "O1": [0.03, -0.03], "O2": [0.11, -0.11, 0.07, -0.07], "O3": [0.08, -0.08, 0.0]}, "list_of_orders": [{"order": "spins opposed in none of the Mn1–Ru pairs at 2.48 Å, all of the Mn1–Mn2 pairs at 2.48 Å and all of the Mn2–Ru pairs at 3.91 Å", "energy_meV_per_magnetic_atom": -51}, {"order": "spins opposed in none of the Mn1–Ru pairs at 2.48 Å, none of the Mn1–Mn2 pairs at 2.48 Å and all of the Mn2–Ru pairs at 3.91 Å", "energy_meV_per_magnetic_atom": -49}, {"order": "spins opposed in none of the Mn1–Ru pairs at 2.48 Å, all of the Mn1–Mn2 pairs at 2.48 Å and 2/3 of the Mn2–Ru pairs at 3.91 Å", "energy_meV_per_magnetic_atom": -35}, {"order": "the ground state's order (spins opposed in all of the Mn1–Ru pairs at 2.48 Å, all of the Mn1–Mn2 pairs at 2.48 Å and 2/3 of the Mn2–Ru pairs at 3.91 Å)", "energy_meV_per_magnetic_atom": -29}, {"order": "Mn opposed to Ru (spins opposed in all of the Mn1–Ru pairs at 2.48 Å, none of the Mn1–Mn2 pairs at 2.48 Å and all of the Mn2–Ru pairs at 3.91 Å)", "energy_meV_per_magnetic_atom": -2.5}, {"order": "parallel spins", "energy_meV_per_magnetic_atom": 0}]}, "structure": {"cell": {"a": 5.711, "c": 21.327}, "sites": [["Ba", "3a", 0, 0, 0], ["Ba", "3a", 0, 0, 0.217], ["Ba", "3a", 0, 0, 0.4371], ["Mn", "3a", 0, 0, 0.7204], ["Mn", "3a", 0, 0, 0.8366], ["Ru", "3a", 0, 0, 0.6014], ["O", "9b", 0.1466, 0.8534, 0.7776], ["O", "9b", 0.1706, 0.8294, 0.5508], ["O", "9b", 0.1831, 0.8169, 0.3302]], "relaxed_in": "r²SCAN+U (U = 1.7 eV on Mn)", "starting_structure": "a calculated one from the Materials Project"}, "ground_state": {"method": "r²SCAN+U", "program": "dft", "energy_above_hull_meV_per_atom": 12}, "notes_on_the_results": {"notes": ["By their coarse meshes of k-points, the list's energies can be several meV off.", "In a separate calculation of its elastic constants at 0 K, a strain lowered the structure's energy, so it came out mechanically unstable. These values are for it undistorted.", "Spins are opposed in all of the Mn1–Mn2 pairs at 2.48 Å and in all of the Mn1–Ru pairs at 2.54 Å. The spins form alternating (012) layers, 1.0 to 2.4 Å apart. The pairs that O bridges at over 140° are Mn–O–Ru at 3.90 Å (180°), 2/3 opposed.", "This is the lowest state found from 22 collinear starts. The list's distances and energies, per Mn or Ru atom, are from rougher runs with fewer k-points, on the structure relaxed from parallel spins. With the two compared states relaxed and with the full k-points, this state lies 57 meV per Mn or Ru atom below parallel spins. The order that is lowest in the list ends 3.7 meV per Mn or Ru atom above this one. The list leaves out further states, from −33 up. In the list, the state at −2.5 is a metal.", "This order drops a symmetry axis through the Ru ions, whose partly filled d level can then take a filling of its orbitals that parallel spins may have missed. So its difference from parallel spins may not be a coupling of the spins, and the order is in doubt.", "In its magnetic order, a distortion strains the crystal by up to 0.7% and shifts atoms by up to 0.03 Å, which is averaged out in the structure that is given. Before that averaging, Ru has 6 O at 1.98 to 2.03 Å; Mn1 has 6 O (2 at 1.89, 2 at 1.90 and 2 at 1.93 Å).", "The electrons with a U may settle in several states, and this is the lowest that a search found in this cell.", "The crystal has moments on Ru, which has no U, and in our tests on such compounds the gap in r²SCAN+U was typically a third of HSE06's.", "The ground state leaves out spin–orbit coupling, which is strong on Ru, and can change or remove the moments, and with them the order and any gap."]}}